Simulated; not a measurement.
{"formula": "Y4Te7", "space_group": "P-42m", "property": "plasma frequency and Fermi velocity", "method": {"name": "r²SCAN+rVV10", "program": "The DFT code and BoltzTraP2 26.3.1", "known_error": "In our tests on 28 metals, its plasma frequencies missed the measured ones by 13% in the median and were mostly too high, most of all in the magnets Fe and FeSn, at 1.7 and 2.6 times the measured."}, "notes": ["BoltzTraP2 interpolated the bands from 432 irreducible k-points. The sums over the Fermi surface are at 300 K, without spin–orbit coupling. The plasma frequency is Drude's, unscreened. All electrons are taken to have one mean free path λ, which isn't calculated. Correlations that make electrons heavier are left out."], "values": {"plasma_frequency_eV": 3.71, "rms_fermi_velocity_1e5_m_per_s": 10.8, "resistivity_times_mean_free_path_1e-16_ohm_m2": 41.4, "lowest_plasma_frequency_eV": 0.7, "highest_plasma_frequency_eV": 4.52, "resistivity_times_mean_free_path_along_best_axis_1e-16_ohm_m2": 28.2, "resistivity_times_mean_free_path_along_worst_axis_1e-16_ohm_m2": 611}, "structure": {"cell": {"a": 6.096, "c": 8.865}, "sites": [["Y", "4n", 0.2457, 0.2457, 0.2702], ["Te", "1a", 0, 0, 0], ["Te", "2e", 0.5, 0, 0], ["Te", "4n", 0.2532, 0.2532, 0.6306]], "relaxed_in": "r²SCAN+rVV10", "starting_structure": "a calculated one, made by putting other elements into a structure from the Materials Project or the Crystallography Open Database and relaxing it with the learned potential PET-OMat"}, "ground_state": {"method": "r²SCAN+rVV10", "program": "dft", "energy_above_hull_meV_per_atom": 38, "magnetic_order": "none"}, "notes_on_the_results": {"notes": ["The plasma frequency is 4.52 eV in the ab plane and 0.70 along c, with a root mean square of 3.71. On their own k-mesh, these sums have 0.14 states per eV and atom at the Fermi level.", "The resistivity times λ is 28.2 × 10⁻¹⁶ Ω m² in the ab plane and 611 along c, with a harmonic mean of 41.4."]}, "run_times": {"this_property": ["r²SCAN+rVV10 single point with band energies, 7 runs (11 atoms, 150 k-points): from 11 s (bands at 32 k-points) to 41 s (bands at 432 k-points) on 16 vCPUs (AMD EPYC), summing to 3.4 min.", "BoltzTraP2, band interpolation and Boltzmann transport, 4 runs (11 atoms, 2 bands): from 4 s (168 irreducible k-points) to 5 s (432 irreducible k-points) on 4 vCPUs (Intel Xeon), summing to 19 s.", "Together these used 56 vCPU-minutes."]}}